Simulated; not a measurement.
{"formula": "Na5NpO4", "space_group": "C2/m", "property": "band gap", "method": {"name": "HSE06, without phonons or spin–orbit coupling", "program": "dft", "known_error": "We have no test on such magnets, and in our tests on four magnetic dioxides of actinides HSE06 missed the measured gap by 0.3 eV on average."}, "notes": ["Whether the gap is direct is judged in the zone of the magnetic cell, which is twice as large as the crystal's primitive cell and folds its bands.", "HSE06 with spin–orbit coupling isn't set up here for magnets.", "Spin–orbit coupling, which is left out, splits a partly filled f shell, and may change this gap markedly.", "The remaining notes are on the crystal's structure and ground state.", "A partly filled 5f shell has several states in r²SCAN, and a calculation can end in one that is up to 0.1 eV per atom above the lowest, with another gap and another ranking of the magnetic orders.", "The ground state's moments on neptunium are the spins alone, without the orbital moments that spin–orbit coupling brings. The real moments on neptunium, and their order, may be quite different, or they may vanish.", "r²SCAN puts the filled 5f levels of neptunium too high and the empty ones too low, so the real gap may be much wider than r²SCAN's, as it was by 1.5 to 2 eV in our tests of three dioxides.", "The ground state's two gaps alone don't show whether spin–orbit coupling has inverted the bands.", "r²SCAN can choose the wrong magnetic order, or give one to a crystal that really has none."], "caution": "The crystal's structure or ground state is in some doubt; see the notes after the results.", "structure": {"cell": {"a": 14.389, "b": 3.493, "c": 6.831, "beta": 99.77}, "sites": [["Na", "2a", 0, 0, 0], ["Na", "4i", 0.3218, 0, 0.6355], ["Na", "4i", 0.3396, 0, 0.2041], ["Np", "2c", 0, 0, 0.5], ["O", "4i", 0.1529, 0, 0.5728], ["O", "4i", 0.4944, 0, 0.7264]], "relaxed_in": "r²SCAN", "starting_structure": "a calculated one from the Alexandria database"}, "values": {"band_gap_eV": 0.56, "gap_type": "indirect", "least_direct_gap_eV": 0.66, "band_gap_with_spin_orbit_eV": null}, "ground_state": {"method": "r²SCAN", "program": "dft", "energy_above_hull_meV_per_atom": 50, "band_gap_eV": 0.43, "band_gap_with_spin_orbit_eV": 0.25, "magnetic_order": "antiferromagnetic"}, "notes_on_the_results": {"notes": ["The remaining notes are on the crystal's structure and ground state.", "In its magnetic order, a distortion strains the crystal by up to 0.2%, which is averaged out in the structure that is given."]}, "run_times": {"this_property": ["HSE06 single point with band energies, 2 runs (20 atoms, 3×3×3 k-mesh, bands at 8 k-points, spin-polarised): 19 to 24 min each on 16 vCPUs (Intel Xeon).", "PBEsol+U single point, 2 runs (20 atoms, 8 k-points, spin-polarised): 27 s to 2.7 min each on 4 vCPUs (Intel Xeon).", "PBEsol+U search for the lowest filling of the orbitals (20 atoms, 8 k-points, spin-polarised, light settings): 3.0 min on 4 vCPUs (Intel Xeon).", "Together these used 12 vCPU-hours."]}}